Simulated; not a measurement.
{"material": "amorphous SiO₂/largely crystalline HfO₂ with an oxide layer of 50% Li and 50% Mg", "family": "dipole layers between amorphous silica and largely crystalline hafnia", "design": {"dopant": "Li", "codopant": "Mg", "share": 50}, "added_cations_1e14_per_cm2": {"Li": 3.63, "Mg": 3.63}, "method": "Learned potentials made this structure. NEP89 quenched the two films, and PET-MAD relaxed them, and then, with every mass set to 25 u, melted the middle of the stack at 5000 K, held it at 3200 K for 4.5 ps, cooled it to 1400 K in 9 ps and then to 100 K, and relaxed it. r²SCAN at 500 eV (PAW, Γ point, dipole correction) then relaxed it for up to 12 steps, towards 0.12 eV/Å. Atoms tagged 0 stayed where the potentials put them, and those tagged 2 moved as one body. The undoped stacks' and crystalline oxides' values were calculated beforehand in the DFT code, with the same PAW files. A threshold shift is the vacuum step of a blank, which is the same stack with a layer of HfO₂, less this stack's.", "check_against_measurements": "This method missed its check: for six elements, differences between mean shifts were 0.32 V off, where 0.25 was allowed and predicting no change gives 0.44. That supports a large change's direction, and not its size. The other quantities are unchecked. No measured shift was compared for Li.", "limits": "There is no silicon channel, gate metal or fixed charge, and the layer was put at the interface by hand. The potentials have no explicit long-range electrostatics. PET-MAD's energies favour large dipoles more than r²SCAN's do, so it probably exaggerates differences between layers. The slab's free faces can set its gap. The melt's height is fixed by an assumed volume for each oxide, which the added thickness mostly repeats.", "note": "This is one small glass. Its step scatters from glass to glass by 0.6 to 1.2 V, depending on the layer, so only the mean of many is a prediction. A state's shares are as the DFT code divides it among the atoms, and another division would give other shares.", "zero_of_the_shifts": "The blank only adds HfO₂ to HfO₂, which should shift nothing, yet its vacuum step lies 0.26 ± 0.05 V from that of the stack with no layer, for an unknown cause. So the zero of these shifts is unsure by about that much, and those from the blank were mostly more negative than the measured ones.", "threshold_shift_of_all_cells_V": {"mean": -0.678, "standard_error": 0.085, "cells": 128, "mean_from_the_stack_with_no_layer": -0.414}, "r2SCAN": {"vacuum_step_hafnia_less_silica_eV": -0.159, "slab_gap_eV": 3.946, "highest_filled_state_shares": {"Si": 0.02, "O": 0.94, "Hf": 0.0, "Li": 0.02, "Mg": 0.01}, "lowest_empty_state_shares": {"Si": 0.17, "O": 0.65, "Hf": 0.1, "Li": 0.04, "Mg": 0.04}, "threshold_shift_V": -1.442, "largest_force_left_eV_per_angstrom": 0.085, "dopants": {"Li": {"effective_coordination_number": 2.68, "oxygen_bond_angstrom": 1.911, "share_of_its_oxygens_on_Si": 0.5, "share_of_its_oxygens_on_Hf": 0.7}, "Mg": {"effective_coordination_number": 3.84, "oxygen_bond_angstrom": 1.98, "share_of_its_oxygens_on_Si": 0.62, "share_of_its_oxygens_on_Hf": 0.62}}, "Si_O_Si_bridges": 42, "oxygens_on_one_Si": 12, "O_O_bonds": 0}, "structure_from_the_learned_potentials": {"cell_angstrom": [10.5, 10.5, 28.0], "elements": "Si Si Si Si O Si O O O O O O O O Si O Si O O O O Si Si O Si O Si Si O Si O Si O O Si O O Si Si O Si O O O Si O Si O O O O O O O O Si O O O Si O O O O O O Si O O O Si O O O O Hf Hf Hf O O Hf O Hf O Hf O O Hf O O Hf Hf O O Hf Hf O O Hf Hf O O O O Hf O O Hf O Hf O O Hf O O O O O O O Hf O O O O Hf Hf O O O O O Hf Hf O O O O O O O O Hf Hf O Li Li O Mg Li O Mg Li Mg O Mg O O", "tags": "10110101010010101001100110010000001010010001110011011111001011010101111012222222211112211112212111111122111221212121221211121121221112221212222211111111111111", "positions_angstrom": [[6.032, 2.43, 13.843], [0.029, 0.477, 6.431], [2.167, 4.32, 14.019], [1.345, 0.886, 9.959], [0.359, 4.674, 5.792], [7.962, 3.4, 11.727], [9.82, 3.483, 7.814], [1.382, 8.693, 12.315], [0.684, 6.24, 8.001], [6.544, 3.298, 12.553], [0.181, 1.954, 5.78], [3.672, 9.9, 8.083], [0.168, 7.406, 10.223], [10.15, 7.222, 5.803], [4.413, 3.964, 9.717], [7.643, 7.976, 5.881], [10.355, 6.031, 9.369], [6.54, 6.491, 7.679], [8.519, 3.264, 5.511], [4.755, 10.2, 10.458], [1.864, 6.363, 11.819], [5.299, 6.483, 8.691], [2.772, 0.63, 7.482], [2.014, 3.864, 12.437], [9.509, 0.906, 11.353], [7.267, 3.893, 7.733], [9.726, 9.904, 8.952], [1.83, 4.837, 11.148], [4.418, 3.445, 8.182], [9.18, 8.419, 6.307], [9.658, 9.838, 5.632], [4.358, 3.107, 6.612], [4.987, 6.878, 5.6], [2.139, 1.494, 8.71], [7.978, 5.657, 13.516], [1.559, 10.446, 6.639], [8.518, 1.896, 12.086], [0.732, 6.16, 6.371], [6.57, 6.749, 6.09], [5.243, 7.976, 9.334], [3.713, 6.039, 6.263], [9.44, 8.628, 7.926], [3.912, 6.239, 7.867], [4.667, 2.809, 10.729], [4.096, 9.14, 9.488], [3.348, 5.474, 14.144], [8.556, 4.02, 8.688], [9.779, 0.637, 7.876], [4.997, 1.234, 13.34], [9.06, 6.922, 13.824], [2.232, 6.563, 5.87], [0.075, 1.759, 10.438], [5.419, 5.292, 9.783], [6.644, 9.414, 12.441], [8.091, 3.349, 10.096], [1.461, 10.313, 12.65], [7.074, 5.351, 5.44], [8.817, 5.601, 9.011], [8.701, 4.71, 12.306], [9.993, 3.36, 6.203], [0.434, 4.822, 10.315], [2.222, 0.596, 11.318], [3.708, 4.437, 5.915], [0.734, 9.904, 9.584], [3.584, 1.677, 6.523], [2.291, 0.205, 13.888], [7.146, 3.866, 6.109], [2.952, 4.636, 10.051], [2.808, 8.284, 10.094], [8.783, 10.334, 10.248], [1.579, 7.775, 10.987], [5.812, 2.971, 5.878], [8.534, 7.535, 17.119], [0.801, 6.594, 22.507], [7.804, 6.593, 22.5], [4.304, 10.474, 21.029], [6.053, 2.639, 22.13], [7.804, 10.476, 21.031], [6.053, 4.11, 20.737], [9.556, 6.638, 20.544], [9.553, 2.639, 22.136], [4.155, 0.108, 18.924], [3.66, 7.151, 15.348], [9.321, 2.567, 16.597], [1.119, 9.366, 17.063], [6.055, 6.637, 20.544], [9.554, 4.11, 20.746], [4.492, 4.142, 16.52], [4.615, 8.358, 14.174], [0.706, 7.828, 18.359], [5.899, 9.92, 14.113], [7.804, 5.224, 21.027], [7.8, 3.787, 22.557], [0.796, 5.004, 14.531], [0.804, 5.226, 21.032], [9.064, 8.243, 15.435], [7.36, 0.537, 17.82], [5.038, 6.26, 16.311], [0.808, 3.989, 16.59], [2.543, 1.401, 18.414], [5.139, 3.431, 14.743], [3.896, 2.516, 17.385], [2.55, 1.39, 20.547], [2.552, 9.362, 20.746], [8.346, 0.901, 16.181], [1.132, 2.784, 18.082], [4.936, 0.098, 15.911], [0.802, 10.477, 21.033], [6.055, 1.387, 20.547], [6.062, 6.293, 18.264], [2.55, 6.641, 20.549], [9.848, 10.058, 16.272], [4.304, 5.225, 21.028], [9.78, 5.17, 16.915], [4.305, 6.591, 22.503], [7.797, 4.749, 14.794], [9.552, 9.361, 20.741], [4.304, 3.784, 22.555], [2.514, 5.222, 16.826], [6.054, 9.359, 20.74], [5.587, 10.118, 17.684], [7.537, 9.535, 15.233], [7.856, 5.604, 18.939], [0.803, 1.344, 22.508], [0.856, 5.361, 18.931], [9.636, 6.481, 18.426], [2.553, 2.638, 22.133], [6.264, 4.348, 17.333], [7.802, 9.035, 22.557], [0.8, 9.036, 22.558], [0.933, 0.057, 18.822], [2.858, 8.033, 16.992], [2.407, 6.551, 18.419], [2.552, 7.889, 22.134], [4.304, 9.034, 22.557], [0.804, 3.787, 22.56], [0.62, 8.043, 15.31], [7.804, 1.344, 22.506], [5.867, 8.223, 17.958], [4.303, 1.342, 22.502], [2.554, 4.111, 20.744], [9.553, 1.39, 20.55], [6.054, 7.887, 22.13], [9.552, 7.888, 22.13], [6.595, 6.218, 12.966], [5.963, 7.71, 12.317], [10.058, 1.916, 18.734], [10.367, 0.176, 12.511], [0.53, 6.789, 13.754], [6.648, 9.946, 10.754], [2.288, 0.391, 16.683], [3.296, 1.206, 15.239], [5.316, 5.015, 13.459], [4.206, 1.187, 11.52], [2.332, 3.096, 15.083], [8.084, 4.188, 16.549], [4.249, 5.621, 18.866], [7.138, 1.583, 14.662]]}, "structure_after_r2SCAN": {"cell_angstrom": [10.5, 10.5, 28.0], "elements": "Si Si Si Si O Si O O O O O O O O Si O Si O O O O Si Si O Si O Si Si O Si O Si O O Si O O Si Si O Si O O O Si O Si O O O O O O O O Si O O O Si O O O O O O Si O O O Si O O O O Hf Hf Hf O O Hf O Hf O Hf O O Hf O O Hf Hf O O Hf Hf O O Hf Hf O O O O Hf O O Hf O Hf O O Hf O O O O O O O Hf O O O O Hf Hf O O O O O Hf Hf O O O O O O O O Hf Hf O Li Li O Mg Li O Mg Li Mg O Mg O O", "tags": "10110101010010101001100110010000001010010001110011011111001011010101111012222222211112211112212111111122111221212121221211121121221112221212222211111111111111", "positions_angstrom": [[6.143, 2.446, 13.806], [0.029, 0.477, 6.431], [2.319, 4.279, 13.932], [1.344, 0.879, 9.948], [0.359, 4.674, 5.792], [8.027, 3.394, 11.697], [9.82, 3.483, 7.814], [1.435, 8.694, 12.255], [0.684, 6.24, 8.001], [6.603, 3.319, 12.499], [0.181, 1.954, 5.78], [3.672, 9.9, 8.083], [0.162, 7.396, 10.214], [10.15, 7.222, 5.803], [4.425, 3.965, 9.713], [7.643, 7.976, 5.881], [10.357, 6.018, 9.369], [6.54, 6.491, 7.679], [8.519, 3.264, 5.511], [4.733, 10.174, 10.475], [1.876, 6.341, 11.774], [5.299, 6.483, 8.691], [2.772, 0.63, 7.482], [2.08, 3.816, 12.355], [9.533, 0.88, 11.364], [7.267, 3.893, 7.733], [9.726, 9.904, 8.952], [1.854, 4.813, 11.102], [4.418, 3.445, 8.182], [9.18, 8.419, 6.307], [9.658, 9.838, 5.632], [4.358, 3.107, 6.612], [4.987, 6.878, 5.6], [2.139, 1.494, 8.71], [8.105, 5.68, 13.408], [1.559, 10.446, 6.639], [8.57, 1.897, 12.087], [0.732, 6.16, 6.371], [6.57, 6.749, 6.09], [5.251, 7.988, 9.302], [3.713, 6.039, 6.263], [9.44, 8.628, 7.926], [3.912, 6.239, 7.867], [4.674, 2.803, 10.72], [4.086, 9.126, 9.485], [3.493, 5.449, 13.969], [8.556, 4.02, 8.688], [9.779, 0.637, 7.876], [5.101, 1.244, 13.318], [9.207, 6.918, 13.705], [2.232, 6.563, 5.87], [0.077, 1.743, 10.432], [5.43, 5.29, 9.773], [6.791, 9.444, 12.334], [8.108, 3.31, 10.068], [1.527, 10.3, 12.613], [7.074, 5.351, 5.44], [8.817, 5.601, 9.011], [8.808, 4.696, 12.218], [9.993, 3.36, 6.203], [0.452, 4.797, 10.28], [2.242, 0.592, 11.279], [3.708, 4.437, 5.915], [0.744, 9.897, 9.557], [3.584, 1.677, 6.523], [2.425, 0.178, 13.807], [7.146, 3.866, 6.109], [2.965, 4.647, 9.99], [2.806, 8.239, 10.032], [8.802, 10.32, 10.252], [1.587, 7.754, 10.949], [5.812, 2.971, 5.878], [8.768, 7.538, 16.993], [1.056, 6.507, 22.34], [8.059, 6.506, 22.332], [4.559, 10.388, 20.862], [6.308, 2.552, 21.962], [8.058, 10.39, 20.864], [6.308, 4.023, 20.57], [9.811, 6.551, 20.377], [9.808, 2.552, 21.969], [4.395, 0.016, 18.768], [3.894, 7.089, 15.203], [9.628, 2.554, 16.364], [1.348, 9.304, 16.903], [6.31, 6.55, 20.377], [9.809, 4.023, 20.578], [4.708, 4.128, 16.535], [4.844, 8.331, 14.042], [0.956, 7.768, 18.211], [6.086, 9.939, 14.022], [8.059, 5.138, 20.859], [8.055, 3.7, 22.39], [0.957, 4.961, 14.461], [1.059, 5.14, 20.865], [9.263, 8.256, 15.305], [7.654, 0.567, 17.645], [5.293, 6.237, 16.151], [0.994, 3.916, 16.514], [2.78, 1.314, 18.27], [5.265, 3.437, 14.71], [4.132, 2.449, 17.288], [2.805, 1.303, 20.38], [2.807, 9.276, 20.578], [8.606, 0.902, 15.996], [1.358, 2.693, 17.978], [5.147, 0.065, 15.826], [1.056, 10.39, 20.865], [6.31, 1.3, 20.379], [6.329, 6.28, 18.124], [2.805, 6.554, 20.381], [10.088, 10.046, 16.105], [4.558, 5.138, 20.861], [9.982, 5.137, 16.771], [4.56, 6.505, 22.335], [7.915, 4.775, 14.686], [9.808, 9.274, 20.573], [4.559, 3.698, 22.388], [2.759, 5.181, 16.674], [6.309, 9.272, 20.573], [5.873, 10.113, 17.568], [7.768, 9.567, 15.073], [8.106, 5.572, 18.784], [1.058, 1.257, 22.34], [1.102, 5.285, 18.735], [9.876, 6.445, 18.266], [2.808, 2.552, 21.965], [6.518, 4.317, 17.241], [8.057, 8.948, 22.39], [1.055, 8.95, 22.391], [1.158, -0.02, 18.668], [3.084, 7.971, 16.822], [2.642, 6.497, 18.257], [2.807, 7.802, 21.966], [4.559, 8.947, 22.389], [1.059, 3.7, 22.392], [0.804, 8.002, 15.175], [8.059, 1.257, 22.339], [6.134, 8.214, 17.798], [4.558, 1.256, 22.334], [2.808, 4.024, 20.576], [9.808, 1.303, 20.383], [6.309, 7.8, 21.962], [9.807, 7.801, 21.963], [6.728, 6.234, 12.84], [5.991, 7.753, 12.366], [10.338, 1.698, 18.573], [10.424, 0.169, 12.517], [0.668, 6.709, 13.692], [6.641, 9.886, 10.639], [2.526, 0.318, 16.544], [3.499, 1.192, 15.119], [5.477, 4.997, 13.386], [4.229, 1.187, 11.539], [2.49, 3.039, 14.97], [8.307, 4.157, 16.4], [4.502, 5.537, 18.669], [7.29, 1.619, 14.577]]}, "run_times": ["melt and quench of 2 cells with the learned potential PET-MAD, 64 runs (158 atoms): 2,810 to 4,881 s each on 4 vCPUs (AMD EPYC, Intel Xeon).", "r²SCAN relaxation, 128 runs (158 atoms): 86 to 916 s each on 16 vCPUs (AMD EPYC, Intel Xeon).", "HSE06 single point, 4 runs (158 atoms): 367 to 1,049 s each on 16 vCPUs (AMD EPYC, Intel Xeon)."]}